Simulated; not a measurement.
{"formula": "HgCd2SeS2", "space_group": "Cmc2_1", "property": "Seebeck coefficient against doping and temperature", "of": {"carriers": "holes"}, "method": {"name": "Boltzmann equation at a constant relaxation time, on HSE06's bands with spin–orbit coupling, as our own script fitted them to its levels and r²SCAN's", "program": "The DFT code and BoltzTraP2 26.3.1", "known_error": "In our tests on 16 doped crystals with gaps under 1 eV in r²SCAN, it missed 66 measured coefficients by 20 μV/K in the median, and nine in ten by under 70."}, "notes": ["BoltzTraP2 interpolated the bands from 124 k-points that symmetry leaves distinct, and misses further points near the edges by about 1 meV.", "Each mass is that of one parabolic band with as many holes and the same conductivity or Seebeck coefficient.", "The values without an axis are for grains of all orientations side by side.", "While one sign of carrier conducts, the coefficient depends on how the relaxation time changes with energy, and not on its length. The second set of values has scattering in proportion to the density of states, which in doped crystals missed measurements by more, nearly always falling short, and sometimes had the wrong sign.", "Doping only moves the Fermi level in the static crystal's bands, which is crude at 10²¹ per cm³. Phonon drag and polarons are left out, and whether the crystal can be so doped or so heated isn't calculated.", "The remaining notes are on the crystal's structure and ground state.", "Without spin–orbit coupling, a narrow gap in r²SCAN+rVV10 of a compound of Sb, Te, Hg or Tl can be too wide as well as too narrow."], "caution": "Some of these results are doubtful; see the notes after them.", "values": {"net_doping_per_cm3": [1e+18, 1e+19, 1e+20, 1e+21], "seebeck_coefficient_microvolt_per_K": {"300 K": [523, 328, 152, 58], "600 K": [632, 435, 246, 104], "900 K": [698, 500, 307, 139]}, "seebeck_coefficient_with_scattering_by_density_of_states_microvolt_per_K": {"300 K": [432, 245, 99, 28], "600 K": [551, 355, 173, 53], "900 K": [594, 418, 228, 78]}, "seebeck_coefficient_by_axis_microvolt_per_K": {"a": {"300 K": [510, 317, 147, 56], "600 K": [623, 426, 238, 98], "900 K": [687, 490, 297, 130]}, "b": {"300 K": [527, 331, 153, 56], "600 K": [632, 434, 244, 101], "900 K": [694, 497, 303, 133]}, "c": {"300 K": [536, 339, 158, 63], "600 K": [644, 447, 257, 114], "900 K": [713, 516, 322, 152]}}, "conductivity_over_relaxation_time_1e18_per_ohm_m_s": {"300 K": [0.027, 0.27, 2.6, 23], "600 K": [0.025, 0.25, 2.4, 22], "900 K": [0.023, 0.23, 2.3, 21]}, "conductivity_over_relaxation_time_by_axis_1e18_per_ohm_m_s": {"a": {"300 K": [0.031, 0.3, 2.8, 22], "600 K": [0.026, 0.26, 2.5, 22], "900 K": [0.024, 0.23, 2.3, 20]}, "b": {"300 K": [0.028, 0.28, 2.7, 23], "600 K": [0.026, 0.26, 2.6, 23], "900 K": [0.024, 0.24, 2.4, 22]}, "c": {"300 K": [0.022, 0.22, 2.3, 22], "600 K": [0.022, 0.22, 2.2, 23], "900 K": [0.022, 0.22, 2.2, 22]}}, "undoped_seebeck_coefficient_microvolt_per_K": {"900 K": -589}, "undoped_seebeck_coefficient_with_scattering_by_density_of_states_microvolt_per_K": {"900 K": -738}, "undoped_seebeck_coefficient_by_axis_microvolt_per_K": {"a": {"900 K": -586}, "b": {"900 K": -575}, "c": {"900 K": -606}}, "undoped_conductivity_over_relaxation_time_1e18_per_ohm_m_s": {"900 K": 0.0014}, "undoped_conductivity_over_relaxation_time_by_axis_1e18_per_ohm_m_s": {"a": {"900 K": 0.0014}, "b": {"900 K": 0.0013}, "c": {"900 K": 0.0014}}, "undoped_carriers_of_each_sign_per_cm3": {"900 K": 6600000000000000.0}, "fermi_level_below_the_valence_band_top_eV": {"300 K": [-0.08, -0.02, 0.06, 0.24], "600 K": [-0.24, -0.12, 0.02, 0.22], "900 K": [-0.41, -0.24, -0.05, 0.2]}, "conductivity_mass_in_electron_masses": {"300 K": [1.0, 1.1, 1.1, 1.2], "600 K": [1.1, 1.1, 1.2, 1.3], "900 K": [1.2, 1.2, 1.2, 1.3]}, "seebeck_mass_in_electron_masses": {"300 K": [1.3, 1.3, 1.3, 2.0], "600 K": [1.5, 1.5, 1.5, 1.9], "900 K": [1.6, 1.6, 1.7, 1.8]}, "highest_power_factor_over_relaxation_time_1e10_W_per_m_K2_s": {"300 K": 7.7, "600 K": 24, "900 K": 41}, "doping_at_that_power_factor_per_cm3": {"300 K": 1e+21, "600 K": 1e+21, "900 K": 1e+21}, "seebeck_coefficient_at_that_power_factor_microvolt_per_K": {"300 K": 58, "600 K": 104, "900 K": 139}, "with_a_coefficient_of_at_least_100_microvolt_per_K": {"highest_power_factor_over_relaxation_time_1e10_W_per_m_K2_s": {"300 K": 6.2}, "doping_at_that_power_factor_per_cm3": {"300 K": 2e+20}, "seebeck_coefficient_at_that_power_factor_microvolt_per_K": {"300 K": 119}}, "gap_of_these_bands_eV": 1.34}, "structure": {"cell": {"a": 12.623, "b": 7.278, "c": 6.87}, "sites": [["Hg", "4a", 0, 0.1774, 0], ["Cd", "8b", 0.1722, 0.3383, 0.4831], ["Se", "4a", 0, 0.1718, 0.6115], ["S", "8b", 0.1696, 0.3363, 0.114]], "relaxed_in": "r²SCAN+rVV10", "starting_structure": "a calculated one from the Alexandria database"}, "ground_state": {"method": "r²SCAN+rVV10", "program": "dft", "energy_above_hull_meV_per_atom": 29, "magnetic_order": "none"}, "notes_on_the_results": {"notes": ["The bands are r²SCAN's, corrected by a fit to HSE06's own levels at 38 k-points. Near the edges the fit misses a point that is left out of it by about 4 meV, on average.", "The bands have a gap of 1.34 eV, against a gap of 0.83 eV in r²SCAN with spin–orbit coupling.", "Within 0.3 eV of their top, the valence bands have maxima at Γ (one valley), at Γ (one valley, 0.03 eV lower) and at Γ (one valley, 0.20 eV lower).", "At 900 K and light doping, the undoped crystal's own electrons and holes shrink the second set's values, which then hang on the gap.", "The undoped values hang on the gap, and the coefficient above all on the assumption that electrons and holes have the same relaxation time. At 900 K they hold only for a perfect crystal, since a real one's defects can outnumber so few carriers. At 300 and 600 K the gap is too wide for the sums to give them.", "The highest power factor is sought among the dopings of 10¹⁷ to 10²¹ per cm³ that give the coefficient the carriers' own sign, and leave the Fermi level within 0.5 eV of the gap. At 300, 600 and 900 K it is still rising at one of those limits. At 300 K its coefficient is under 100 μV/K in size, so the carriers' own conduction of heat would leave a poor thermoelectric."]}, "run_times": {"this_property": ["r²SCAN single point, 2 runs (12 atoms): 14 s (36 k-points) and 27 s (120 k-points) on 4 vCPUs (AMD EPYC).", "r²SCAN single point with band energies (12 atoms, 72 k-points, bands at 84 k-points): 18 s on 16 vCPUs (AMD EPYC).", "r²SCAN single point with band energies (12 atoms, 72 k-points, bands at 4 k-points): 24 s on 4 vCPUs (AMD EPYC).", "r²SCAN+SOC single point with band energies, 6 runs (12 atoms, 72 k-points): from 23 s (bands at 8 k-points) to 50 s (bands at 62 k-points) on 16 vCPUs (AMD EPYC), summing to 3.2 min.", "Gaussian-process model of a hybrid's correction to the bands, 3 runs: 1 to 2 s each on 4 vCPUs (AMD EPYC), summing to 4 s.", "HSE06+SOC single point with band energies, 5 runs (12 atoms, 3×3×3 k-mesh, bands at 6 k-points, light settings): 1.7 to 2.1 min each on 32 vCPUs (AMD EPYC), summing to 9.5 min.", "BoltzTraP2, band interpolation and Boltzmann transport (12 atoms, 14 bands, 124 irreducible k-points): 10 s on 4 vCPUs (AMD EPYC).", "BoltzTraP2, band interpolation and search for valleys (12 atoms, 14 bands, 124 irreducible k-points): 6 s on 4 vCPUs (AMD EPYC).", "Together these used 6.1 vCPU-hours."]}}